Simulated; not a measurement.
{"formula": "Sr2SeO5", "space_group": "I4mm", "property": "electronic permittivity and Born charges", "method": {"name": "HSE06 perturbation theory, with the ions held, on the structure from r²SCAN", "program": "dft", "known_error": "In our tests of HSE06 on 19 crystals without moments, the electronic permittivity was typically 2% from the measured one, and at worst 35% too low."}, "notes": ["The indices and the reflectance, at normal incidence, hold well below the gap and above the vibrations, and the polarisability is by Clausius and Mossotti's relation. A single permittivity is a mean over directions, and the single index and the reflectance follow from the mean electronic permittivity. The principal indices are listed lowest first, and the birefringence is their spread.", "Tensors have x along a and y in the plane of a and b, and a Born tensor is that of the atom at its site's listed position, with a row for each direction of the field. An element's sites are numbered in the structure's order.", "The structure's stability wasn't tested in HSE06.", "The remaining notes are on the crystal's structure and ground state.", "The gap in r²SCAN is typically 20 to 30% too narrow, by our tests."], "caution": "The crystal's structure or ground state is in some doubt; see the notes after the results.", "values": {"electronic_permittivity": 2.99, "refractive_index": 1.73, "principal_refractive_indices": [1.683, 1.752, 1.752], "birefringence": 0.069, "reflectance_below_the_gap": 0.071, "electronic_polarisability_Å3_per_formula_unit": 11.3, "electronic_permittivity_tensor": [[3.07, 0, 0], [0, 3.07, 0], [0, 0, 2.83]], "born_charges_e": [{"site": "Sr", "mean": 2.47, "tensor": [[2.33, 0, 0], [0, 2.56, 0], [0, 0, 2.51]]}, {"site": "Se", "mean": 3.37, "tensor": [[3.8, 0, 0], [0, 3.8, 0], [0, 0, 2.5]]}, {"site": "O1", "mean": -1.55, "tensor": [[-1.46, 0, 0], [0, -1.46, 0], [0, 0, -1.74]]}, {"site": "O2", "mean": -1.69, "tensor": [[-1.81, -0.07, -0.19], [-0.07, -1.81, -0.19], [-0.17, -0.17, -1.45]]}]}, "structure": {"cell": {"a": 5.742, "c": 7.209}, "sites": [["Sr", "4b", 0, 0.5, 0], ["Se", "2a", 0, 0, 0.2314], ["O", "2a", 0, 0, 0.0017], ["O", "8c", 0.2128, 0.2128, 0.2826]], "relaxed_in": "r²SCAN", "starting_structure": "a calculated one from the Alexandria database"}, "ground_state": {"method": "r²SCAN", "program": "dft", "energy_above_hull_meV_per_atom": 89, "magnetic_order": "none"}, "notes_on_the_results": {"notes": ["The remaining notes are on the crystal's structure and ground state.", "In a separate calculation of its elastic constants at 0 K, a strain lowered the structure's energy, so it came out mechanically unstable. These values are for it undistorted."]}, "run_times": {"this_property": ["HSE06 single point (8 atoms, 45 k-points): 14 s on 16 vCPUs (Intel Xeon).", "HSE06 DFPT permittivity and Born charges with their ground state (8 atoms, 45 k-points, further k-points of its own for the field's response): 25 s on 16 vCPUs (Intel Xeon).", "Together these used 10 vCPU-minutes."]}}